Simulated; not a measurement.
{"molecule": "Fe(NO)", "what": "The cross section and rate for the ionisation of nitrosyliron by electrons, with its polarisability, in the gas", "formula": "FeNO", "ligands": {"NO": "nitrosyl"}, "about": "Each species is calculated as one molecule in vacuum, in its lowest form found. Molecules are chosen to fill series, and some have never been made.", "series": ["The ions of M(NO), in the gas", "The ions of FeL (L neutral), in the gas", "The ions of Fe(CO)ₙ(NO), in the gas"], "method": {"structure": "The lowest form found of the neutral, a quartet, from starts that the learned potential OrbMol-v2 proposed. It was relaxed in ωB97X-D3(BJ), in PySCF.", "cross_section": "The binary-encounter-Bethe (BEB) model of Kim and Rudd (Phys. Rev. A 50, 3954), a formula with no fitted constant, on the binding and kinetic energies of Hartree–Fock orbitals from PySCF 2.15.1. Those are in def2-TZVP. The level with the largest share (98%) of the orbital that ωB97X-D3(BJ)'s ion lacks is moved to ωB97M-V's vertical ionisation energy, as is any that lies above that, and the others keep Hartree–Fock's energies, which are often too deep. The rates depend strongly on those levels, so they're rougher than the peak. It's the total over all the ions that a collision gives, but leaves out excitation followed by autoionisation. Orbitals of like energies are listed together. Atoms beyond Ne have that basis uncontracted, and SBKJC core potentials, after Huo and Kim (Chem. Phys. Lett. 319, 576). Ionisation from those cores is left out.", "on_G₀W₀'s_levels": "The same sum, on ωB97X-D3(BJ)'s orbitals in that basis, with their binding energies from PySCF's G₀W₀ (density-fitted, by analytic continuation), and with no level moved. Each estimates a band of the photoelectron spectrum, without spin–orbit coupling, though beyond about 20 eV a real band often breaks up into satellites. Levels that DFT puts deeper than 40 eV only keep DFT's energies, and are marked so. A level's make-up is Löwdin's, in the free atoms' orbitals. Each spin has levels of its own, which only roughly stand for the ion's multiplets.", "dipole_and_polarisability": "ωB97M-V without its VV10 term, in PySCF, with all electrons in x2c-TZVPPall and diffuse functions. The polarisability is the electronic part alone, from the dipole in small static fields."}, "checks_against_measurements": ["On 1 measured peak cross section of a transition metal's compound, BEB on Hartree–Fock's levels is off by 0.30 Å² (2.0%), but that is too few to judge. BEB on G₀W₀'s levels is off by 9.7%.", "The rates, and the cross sections away from the peak, aren't checked.", "On 23 measured first photoelectron bands of transition metals' compounds (mostly closed shells), G₀W₀ is off by a mean of 0.25 eV (2.6%) and at most 0.7 eV, which passes the limit of 5% that was set beforehand. Their deeper levels aren't checked.", "On 16 measured polarisabilities (of hydrides, halides, three metallocenes and OsO4), ωB97M-V is off by a mean of 0.31 Å³ (3.6%), which passes the limit of 6% that was set beforehand, as do its trends. It had no case like this one, so this counts as unchecked."], "doubts": ["Some of these results are doubtful; see the notes after them."], "vertical_ionisation_energy_eV": {"ωB97M-V": 7.17, "PBE0-D3(BJ)": 7.37, "r²SCAN-D4": 7.34, "B2GP-PLYP-D3(BJ)": 7.38, "CCSD(T)": 7.21}, "Hartree–Fock_orbitals_[binding_eV,kinetic_eV,electrons]": [[8.1, 15.0, 1, "moved to the ionisation energy"], [10.2, 62.3, 2], [13.3, 182.6, 1], [13.5, 51.3, 2], [15.9, 100.6, 1], [17.3, 194.3, 1], [18.6, 64.8, 1], [18.6, 197.4, 1], [19.1, 57.3, 2], [19.4, 194.6, 2], [19.5, 132.9, 1], [23.2, 91.7, 1], [26.7, 72.2, 1], [39.1, 72.4, 1], [41.7, 76.9, 1], [68.2, 102.2, 1], [70.0, 102.9, 2], [81.2, 104.9, 2], [83.3, 106.1, 1], [110.9, 55.8, 1], [121.4, 56.9, 1], [424.7, 602.0, 2], [560.5, 794.5, 2]], "BEB_cross_section_Å²": {"8 eV": 0.19, "10 eV": 0.636, "12 eV": 1.14, "15 eV": 1.86, "20 eV": 2.94, "30 eV": 4.6, "50 eV": 5.99, "70 eV": 6.36, "100 eV": 6.35, "200 eV": 5.42, "500 eV": 3.48, "1000 eV": 2.2}, "its_peak": {"eV": 82, "Å²": 6.4}, "BEB_rate_coefficient_for_Maxwellian_electrons_m³_per_s": {"kT = 2 eV": {"value": 6.8e-16, "with_the_methods'_highest_and_lowest_ionisation_energies": [5.9e-16, 6.8e-16]}, "kT = 3 eV": {"value": 3.2e-15, "with_the_methods'_highest_and_lowest_ionisation_energies": [2.9e-15, 3.2e-15]}, "kT = 5 eV": {"value": 1.4e-14, "with_the_methods'_highest_and_lowest_ionisation_energies": [1.3e-14, 1.4e-14]}, "kT = 10 eV": {"value": 5.3e-14, "with_the_methods'_highest_and_lowest_ionisation_energies": [5.1e-14, 5.3e-14]}}, "on_G₀W₀'s_levels": {"G₀W₀_levels_[binding_eV,kinetic_eV,electrons,make-up]": [[7.4, 18.7, 1, "77% Fe 4s"], [8.9, 181.7, 1, "100% Fe 3d"], [9.1, 74.8, 2, "43% N 2p, 38% O 2p"], [11.6, 191.0, 1, "100% Fe 3d"], [12.2, 167.2, 1, "74% Fe 3d"], [12.6, 173.0, 2, "81% Fe 3d"], [12.6, 194.7, 1, "100% Fe 3d"], [15.1, 71.3, 2, "43% O 2p, 39% N 2p"], [16.7, 56.4, 2, "57% O 2p, 40% N 2p"], [16.9, 82.4, 1, "41% O 2p"], [17.5, 66.9, 1, "42% O 2p, 28% N 2p"], [21.1, 75.0, 1, "38% N 2s, 20% O 2s"], [22.8, 74.2, 1, "42% N 2s, 22% O 2s"], [34.9, 75.0, 1, "48% O 2s, 26% N 2s"], [36.1, 77.1, 1, "50% O 2s, 25% N 2s"], [61.7, 102.6, 3, "100% Fe 3p", "DFT's"], [66.4, 104.2, 2, "100% Fe 3p", "DFT's"], [67.9, 104.7, 1, "99% Fe 3p", "DFT's"], [97.2, 55.6, 1, "99% Fe 3s", "DFT's"], [102.1, 56.4, 1, "99% Fe 3s", "DFT's"], [394.8, 601.4, 2, "100% N 1s", "DFT's"], [525.0, 793.8, 2, "100% O 1s", "DFT's"]], "BEB_cross_section_Å²": {"8 eV": 0.103, "10 eV": 0.579, "12 eV": 1.13, "15 eV": 1.95, "20 eV": 3.29, "30 eV": 5.2, "50 eV": 6.84, "70 eV": 7.34, "100 eV": 7.4, "200 eV": 6.42, "500 eV": 4.17, "1000 eV": 2.65}, "its_peak": {"eV": 88, "Å²": 7.43}, "BEB_rate_coefficient_for_Maxwellian_electrons_m³_per_s": {"kT = 2 eV": 6.2e-16, "kT = 3 eV": 3.2e-15, "kT = 5 eV": 1.4e-14, "kT = 10 eV": 5.8e-14}, "agreement": "Its first level, at 7.44 eV, is 4% above ωB97M-V's vertical ionisation energy. Its peak is 16% above that on Hartree–Fock's levels, and its rate at kT = 3 eV is 1% below theirs."}, "in_ωB97M-V": {"dipole_moment_D": 0.87, "mean_polarisability_Å³": 9.41}, "atoms_in_ωB97X-D3(BJ)_Å": "Fe 0.000 0.000 0.000; N -1.020 -1.451 -0.248; O -1.688 -2.406 -0.416", "notes_on_the_results": {"doubts": ["The methods disagree on the spin of Fe(NO): the doublet is lower in ωB97M-V, by up to 0.10 eV. The relaxed Fe(NO) is taken as the quartet in every method.", "In ωB97M-V, Fe(NO) is a mixture of spins (⟨S²⟩ is 5.19, against 3.75 for a pure quartet), and no energy is corrected for that.", "In ωB97M-V, Fe(NO)⁺ at the neutral's structure is a mixture of spins (⟨S²⟩ is 3.04, against 2.00 for a pure triplet), and no energy is corrected for that."]}, "run_times": ["ωB97X-D3(BJ) relaxations of a neutral species, with its vibrations, and its single points in four functionals and with spin–orbit coupling, and its ions at that structure, its Hartree–Fock orbitals and its dipole in small fields, in PySCF (3 atoms): 462 s on 4 vCPUs (AMD EPYC).", "ωB97X-D3(BJ) single points of a neutral and its cation, with the neutral's Hartree–Fock orbitals and G0W0 levels, in PySCF (3 atoms): 65 s on 4 vCPUs (Intel Xeon)."]}